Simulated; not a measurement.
{"formula": "PtCOI2", "space_group": "C2/c", "property": "Bader charges", "method": {"name": "r²SCAN+rVV10, with Bader's analysis of the density", "program": "our DFT code", "known_error": "In our tests on over 100 crystals, our DFT code's and VASP's mean charges of an element differed by 0.01 e in the median, and by about 0.3 e at most, in perchlorates, where our DFT code's match a calculation with all the electrons."}, "notes": ["Sites are numbered by element in the order of the structure's list, and are given only where an element's atoms differ by 0.05 e or more.", "A Bader charge is not an oxidation state: in a salt it's usually smaller, and in an alloy it also counts how the atoms share the space.", "Our own script averages the atoms' charges, and gives any maximum of the density on a bond between two like atoms of a non-metal or metalloid to those atoms.", "The values leave out spin–orbit coupling."], "caution": "The crystal's structure or ground state is in some doubt; see the notes after the results.", "values": {"mean_charges_e": {"Pt": 0.21, "C": 1.15, "O": -1.16, "I": -0.1}, "charges_of_unlike_sites_e": {"I1": -0.02, "I2": -0.18}, "mean_basin_volumes_Å3": {"Pt": 23.1, "C": 9.5, "O": 20.5, "I": 43.5}}, "structure": {"cell": {"a": 10.645, "b": 8.837, "c": 12.904, "beta": 111.9}, "sites": [["Pt", "8f", 0.1782, 0.0886, 0.0782], ["C", "8f", 0.1461, 0.4327, 0.9143], ["O", "8f", 0.0365, 0.4452, 0.9063], ["I", "8f", 0.0708, 0.1235, 0.4253], ["I", "8f", 0.2391, 0.1927, 0.7739]], "relaxed_in": "r²SCAN+rVV10", "starting_structure": "a calculated one from the Materials Project"}, "ground_state": {"method": "r²SCAN+rVV10", "program": "our DFT code", "energy_above_hull_meV_per_atom": 115, "magnetic_order": "none"}, "notes_on_the_results": {"notes": ["The remaining notes are on the crystal's structure and ground state.", "In our tests on crystals of molecules, so narrow a gap in r²SCAN+rVV10 was typically 25 to 40% narrower than HSE06's."]}, "run_times": {"this_property": ["Our DFT code, r²SCAN+rVV10 single point with Bader charges (20 atoms, 72 k-points): 29 s on 16 vCPUs (Intel Xeon)."]}}